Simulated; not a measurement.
{"formula": "OsO2", "space_group": "Pa-3", "property": "plasma frequency and Fermi velocity", "method": {"name": "r²SCAN", "program": "The DFT code and BoltzTraP2 26.3.1", "known_error": "In our tests on 28 metals, its plasma frequencies missed the measured ones by 13% in the median and were mostly too high, most of all in the magnets Fe and FeSn, at 1.7 and 2.6 times the measured."}, "notes": ["BoltzTraP2 interpolated the bands from 292 irreducible k-points. The sums over the Fermi surface are at 300 K, without spin–orbit coupling. The plasma frequency is Drude's, unscreened. All electrons are taken to have one mean free path λ, which isn't calculated. Correlations that make electrons heavier are left out.", "The remaining notes are on the crystal's structure and ground state.", "A real form can lie above another if it is made at high pressure or temperature. DFT can also misrank two forms, as r²SCAN puts rutile above anatase, and hcp Co above bcc."], "caution": "The crystal's structure or ground state is in some doubt; see the notes after the results.", "values": {"plasma_frequency_eV": 3.2, "rms_fermi_velocity_1e5_m_per_s": 2.85, "resistivity_times_mean_free_path_1e-16_ohm_m2": 14.8}, "structure": {"cell": {"a": 4.879}, "sites": [["Os", "4a", 0, 0, 0], ["O", "8c", 0.3491, 0.3491, 0.3491]], "relaxed_in": "r²SCAN", "starting_structure": "a calculated one from the Materials Project"}, "ground_state": {"method": "r²SCAN", "program": "dft", "energy_above_hull_meV_per_atom": 76, "magnetic_order": "none"}, "notes_on_the_results": {"notes": ["On their own k-mesh, these sums have 0.47 states per eV and atom at the Fermi level.", "The remaining notes are on the crystal's structure and ground state.", "The crystal lies 76 meV per atom above another structure of this formula, a measured one (COD 9007542) in space group P4_2/mnm."]}, "run_times": {"this_property": ["r²SCAN single point with band energies, 2 runs (12 atoms, 432 k-points): 10 s (bands at 48 k-points) and 14 s (bands at 121 k-points) on 4 vCPUs (AMD EPYC).", "r²SCAN single point with band energies, 3 runs (12 atoms, 432 k-points): from 9 s (bands at 292 k-points) to 10 s (bands at 320 k-points) on 16 vCPUs (AMD EPYC), summing to 28 s.", "BoltzTraP2, band interpolation and Boltzmann transport, 3 runs (12 atoms, 6 bands): from 3 s (48 irreducible k-points) to 5 s (292 irreducible k-points) on 4 vCPUs (AMD EPYC), summing to 12 s.", "Together these used 9.9 vCPU-minutes."]}}